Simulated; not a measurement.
{"formula": "Ca2MgSi2O7", "space_group": "P-42_1m", "property": "the elastic constants, and the bulk, shear and Young's moduli", "method": {"name": "small strains, starting from the crystal as relaxed in revPBE+D3", "program": "our DFT code", "run_in": "revPBE+D3", "as_run": ["Our DFT code strained the relaxed crystal, in revPBE+D3."], "in_general": "The cell is strained slightly along each independent direction, its atoms are relaxed, and the elastic constants are read from the stresses, in the ground state's own method and magnetic order. The moduli are Hill's means for a dense polycrystal at 0 K. They say how a perfect crystal gives at first, and nothing of when it yields or breaks. Our DFT code, VASP or ABINIT gives the forces and stresses, and our own scripts fit the constants to them. Outside our DFT code they also relax the atoms, and they correct VASP's stress for its cutoff."}, "notes": ["Our DFT code strained the relaxed crystal, in revPBE+D3."], "values": {"bulk_modulus_in_GPa": 90, "shear_modulus_in_GPa": 38, "Young's_modulus_in_GPa": 100}, "structure": {"cell": {"a": 7.836, "c": 5.002}, "sites": [["Ca", "4e", 0.1682, 0.6682, 0.4956], ["Mg", "2a", 0, 0, 0], ["Si", "4e", 0.3582, 0.8582, 0.0693], ["O", "2c", 0, 0.5, 0.8128], ["O", "4e", 0.3573, 0.8573, 0.7471], ["O", "8f", 0.0821, 0.1835, 0.7778]], "relaxed_in": "revPBE+D3", "starting_structure": "a calculated one from the Materials Project"}, "notes_on_the_results": {"notes": ["Elastic constants in GPa (atoms relaxed under strains of about 1%, x along a and y in the plane of a and b): C₁₁ = 147, C₁₂ = 80.6, C₁₃ = 50.1, C₃₃ = 154, C₄₄ = 26.8, C₆₆ = 58.4.", "A polycrystal, by Hill's mean: bulk modulus 89.8 GPa, shear modulus 38.0 GPa, Young's modulus 99.9 GPa, Poisson's ratio 0.31."]}, "run_times": {"this_calculation": ["Our DFT code, revPBE+D3 relaxation in a fixed cell for the elastic constants, 4 runs (24 atoms, 72 k-points): from 24 s (7 steps) to 64 s (8 steps) on 16 vCPUs, summing to 2.9 min.", "Our DFT code, revPBE+D3 relaxation in a fixed cell for the elastic constants (24 atoms, 72 k-points, 2 steps): 29 s on 4 vCPUs (Intel Xeon).", "Together these used 48 vCPU-minutes."]}}